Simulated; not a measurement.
{"formula": "Sr2MgPt3Si4", "space_group": "P-4m2", "property": "Bader charges", "method": {"name": "r²SCAN, with Bader's analysis of the density", "program": "our DFT code", "known_error": "In our tests on over 100 crystals, our DFT code's and VASP's mean charges of an element differed by 0.01 e in the median, and by about 0.3 e at most, in perchlorates, where our DFT code's match a calculation with all the electrons."}, "notes": ["Sites are numbered by element in the order of the structure's list, and are given only where an element's atoms differ by 0.05 e or more.", "A Bader charge is not an oxidation state: in a salt it's usually smaller, and in an alloy it also counts how the atoms share the space.", "Our own script averages the atoms' charges, and gives any maximum of the density on a bond between two like atoms of a non-metal or metalloid to those atoms.", "Electrons between the atoms, as in an electride, count as an atom's unless the density has a maximum there.", "The values leave out spin–orbit coupling."], "structure": {"cell": {"a": 4.294, "c": 10.272}, "sites": [["Sr", "2g", 0, 0.5, 0.2561], ["Mg", "1a", 0, 0, 0], ["Pt", "1b", 0.5, 0.5, 0], ["Pt", "2g", 0, 0.5, 0.6152], ["Si", "1c", 0.5, 0.5, 0.5], ["Si", "1d", 0, 0, 0.5], ["Si", "2g", 0, 0.5, 0.8556]], "relaxed_in": "r²SCAN", "starting_structure": "a calculated one from the Alexandria database"}, "values": {"mean_charges_e": {"Sr": 1.38, "Mg": 1.56, "Pt": -1.74, "Si": 0.22}, "charges_of_unlike_sites_e": {"Pt1": -1.5, "Pt2": -1.85, "Si1": 0.89, "Si2": 0.94, "Si3": -0.47}, "mean_basin_volumes_Å3": {"Sr": 17.2, "Mg": 6.0, "Pt": 26.6, "Si": 17.3}}, "ground_state": {"method": "r²SCAN", "program": "our DFT code", "energy_above_hull_meV_per_atom": 61, "magnetic_order": "none"}, "run_times": {"this_property": ["Our DFT code, r²SCAN single point with Bader charges (10 atoms, 486 k-points): 27 s on 4 vCPUs (AMD EPYC)."]}}